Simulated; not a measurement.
{"formula": "Ta2NbRuPt2", "space_group": "Pmma", "property": "electric field gradients and quadrupole couplings", "method": {"name": "r²SCAN", "program": "dft", "known_error": "These runs use the DFT code's usual PAW data, as the ground state did."}, "notes": ["The gradients are for atoms at rest. Vzz is the tensor's principal value of largest size. A coupling is the size of eQVzz/h, for the isotope's tabulated quadrupole moment Q (Stone, IAEA, INDC(NDS)-0833, 2021).", "Spin–orbit coupling is left out, which can move the gradients at and beside Ta and Pt. In our tests it moved some heavy elements' by next to nothing, and Bi's in Bi₂Se₃ by over half.", "We haven't compared a gradient at Pt with measurement, so the known error doesn't cover it.", "The gradients are those of the magnetic state, whose order, uneven filling of the orbitals or slight distortion can give a site a gradient or an asymmetry that the structure's symmetry forbids. Where it makes a site's atoms differ, the largest is given. An NQR line leaves out the hyperfine field of that order, which would split it.", "The remaining notes are on the crystal's structure and ground state.", "r²SCAN can give a metal moments that are too large, or that the real one lacks, and can choose the wrong order."], "caution": "Some of these results are doubtful; see the notes after them.", "structure": {"cell": {"a": 13.854, "b": 2.84, "c": 4.927}, "sites": [["Ta", "4i", 0.0928, 0, 0.1932], ["Nb", "2e", 0.25, 0, 0.8065], ["Ru", "2f", 0.25, 0.5, 0.3192], ["Pt", "4j", 0.0785, 0.5, 0.6865]], "relaxed_in": "r²SCAN", "starting_structure": "a calculated one from the Open Quantum Materials Database"}, "values": {"sites": {"Ta": {"Vzz_1e21_V_per_m2": 7.7, "asymmetry": 0.35, "isotope": "181Ta", "quadrupole_coupling_size_MHz": 590, "highest_NQR_line_MHz": 125}, "Nb": {"Vzz_1e21_V_per_m2": 3.78, "asymmetry": 0.04, "isotope": "93Nb", "quadrupole_coupling_size_MHz": 29.2, "highest_NQR_line_MHz": 4.87}, "Ru": {"Vzz_1e21_V_per_m2": -6.09, "asymmetry": 0.16, "isotope": "101Ru", "quadrupole_coupling_size_MHz": 67.8, "highest_NQR_line_MHz": 20.2}, "Pt": {"Vzz_1e21_V_per_m2": 11.3, "asymmetry": 0.54, "Vzz_axis": "along b (towards a neighbouring Pt)"}}}, "ground_state": {"method": "r²SCAN", "program": "dft", "energy_above_hull_meV_per_atom": 109, "magnetic_order": "antiferromagnetic"}, "notes_on_the_results": {"notes": ["By Löwdin's projections in the DFT code, Pt's d orbitals hold 8.83 electrons, and dxy + dx²−y² − (dxz + dyz)/2 − dz² is +0.03, with z along the axis of Vzz. These counts move charge from anions to cations, so they compare only between sites with like neighbours, and to about 0.03 electron. A positive imbalance makes Vzz more positive, but uneven p orbitals, which aren't counted, often outweigh it.", "The gradient at Pt is what is left of large parts that cancel.", "At Ta, Nb and Ru, a coarser mesh of k-points may change the gradient by up to a quarter, or by 0.04 × 10²¹ V/m² where it is small."]}, "run_times": {"this_property": ["r²SCAN single point with electric field gradients (24 atoms, 510 k-points, spin-polarised): 4.5 min on 16 vCPUs (Intel Xeon).", "r²SCAN single point with electric field gradients on a coarser k-mesh as a check (24 atoms, 240 k-points, spin-polarised): 2.1 min on 16 vCPUs (Intel Xeon).", "r²SCAN single point (24 atoms, 240 k-points, spin-polarised): 2.2 min on 16 vCPUs (Intel Xeon).", "Together these used 2.3 vCPU-hours."]}}